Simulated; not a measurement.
{"formula": "SrCaB5O9Cl·H2O", "space_group": "P1", "property": "effective masses", "method": {"name": "r²SCAN without spin–orbit coupling or phonons, as the bare bands' conductivity masses, averaged over each edge's carriers at 300 K", "program": "The DFT code and BoltzTraP2 26.3.1", "known_error": "We have no test on bands as narrow as its holes', whose masses depend strongly on the functional, and whose real carriers often hop as small polarons, while in our tests the electrons' masses of 12 semiconductors were 8% off HSE06's."}, "notes": ["A carrier's mass is the harmonic mean over directions.", "The distance to the next band is the least at one k-point, among the states within 0.1 eV of the edge.", "Coordinates of k are in the reciprocal axes of the conventional cell.", "The remaining notes are on the crystal's structure and ground state.", "The gap in r²SCAN is typically 20 to 30% too narrow, by our tests."], "values": {"electron_mass_mₑ": 0.56, "electron_masses_by_direction_mₑ": {"at 11° from [1−10]": 0.49, "at 18° from [110]": 0.56, "at 15° from the normal to the ab plane": 0.65}, "electron_density_of_states_mass_mₑ": 0.55, "effective_density_of_conduction_states_at_300_K_per_cm3": 1e+19, "conduction_bottom_at": "Γ", "distance_to_the_next_conduction_band_eV": 1.0, "hole_mass_mₑ": 4.5, "hole_masses_by_direction_mₑ": {"at 16° from [1−1−1]": 2.0, "at 19° from [11−1]": 8.1, "at 23° from [1−11]": 27}, "hole_density_of_states_mass_mₑ": 6.6, "effective_density_of_valence_states_at_300_K_per_cm3": 4.3e+20, "valence_top_at": "zone-boundary point k = (0.5, 0.5, 0)", "distance_to_the_next_valence_band_eV": 0.18}, "structure": {"cell": {"a": 6.384, "b": 6.463, "c": 6.602, "alpha": 76.87, "beta": 61.28, "gamma": 60.75}, "sites": [["Sr", "1a", -0.0085, 0.0192, -0.0017], ["Ca", "1a", 0.6705, 0.5347, 0.4598], ["H", "1a", 0.1168, 0.4171, 1.0094], ["H", "1a", 0.8805, 0.5882, -0.0495], ["B", "1a", 0.1889, 0.4231, 0.4506], ["B", "1a", 0.3235, 0.0135, 0.3416], ["B", "1a", 0.5355, 0.9667, 0.89], ["B", "1a", 0.569, 0.0933, 0.4929], ["B", "1a", 0.9751, 0.8628, 0.5511], ["O", "1a", 0.1272, 0.2626, 0.4169], ["O", "1a", 0.2232, 0.853, 0.5085], ["O", "1a", 0.3546, 0.9812, 0.1133], ["O", "1a", 0.4194, 0.3521, 0.4667], ["O", "1a", 0.4331, 0.0264, 0.7319], ["O", "1a", 0.5803, 0.9601, 0.3308], ["O", "1a", 0.8051, 0.8834, 0.8151], ["O", "1a", 0.829, 0.062, 0.4409], ["O", "1a", 0.9358, 0.4496, 0.0447], ["O", "1a", 0.9959, 0.6497, 0.4811], ["Cl", "1a", 0.4663, 0.4813, 0.9254]], "relaxed_in": "r²SCAN", "starting_structure": "a measured one from the Crystallography Open Database"}, "ground_state": {"method": "r²SCAN", "program": "dft", "energy_above_hull_meV_per_atom": 0, "magnetic_order": "none"}, "run_times": {"this_property": ["r²SCAN single point with band energies, 5 runs (20 atoms, 4×4×4 k-mesh): from 16 s (bands at 172 k-points) to 32 s (bands at 320 k-points) on 16 vCPUs (AMD EPYC), summing to 1.9 min.", "BoltzTraP2, band interpolation and Boltzmann transport (20 atoms, 4 bands, 673 irreducible k-points): 14 s on 4 vCPUs (AMD EPYC).", "Together these used 31 vCPU-minutes."]}}